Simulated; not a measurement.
{"formula": "Hf3Al4C6", "space_group": "R-3m", "property": "surface energy and work function", "of": {"face": "(0 0 0 1)", "termination": "Al, with C at 0.33 Å beneath it as cut"}, "method": {"name": "r²SCAN on a slab", "program": "dft", "known_error": "In our r²SCAN tests, work functions were 0.2 eV too low on average and up to 0.7 (37 faces of 16 crystals), and five elements' mean surface energies within 21% of measurement; compounds' are untested."}, "notes": ["The surface stress is rough: in our test on one face of a metal, it went from 0.8 to 1.9 N/m with the mesh and the thickness.", "The cut breaks 21.0 Al–C (2.17 Å) bonds per nm², for the two new faces together.", "The slab is bare and stoichiometric. A learned potential (PET-OMat) chose its cut and starting positions, from which r²SCAN relaxed it. A reconstruction may have been missed, and no other thickness was tried.", "The values leave out spin–orbit coupling."], "structure": {"cell": {"a": 3.312, "c": 48.865}, "sites": [["Hf", "3a", 0, 0, 0], ["Hf", "6c", 0, 0, 0.3879], ["Al", "6c", 0, 0, 0.1478], ["Al", "6c", 0, 0, 0.2319], ["C", "6c", 0, 0, 0.0827], ["C", "6c", 0, 0, 0.1923], ["C", "6c", 0, 0, 0.3059]], "relaxed_in": "r²SCAN", "starting_structure": "a calculated one from the Materials Project", "slab": {"atoms": 13, "thickness_A": 16.3, "surface_cell": {"a": 3.31, "b": 3.31, "gamma": 120.0}}}, "values": {"surface_energy_J_per_m2": 1.17, "work_function_eV": 4.15, "tensile_surface_stress_averaged_over_directions_N_per_m": 2.5, "outer_atoms_move_out_from_slab_middle_A": {"Al": -0.09}}, "ground_state": {"method": "r²SCAN", "program": "dft", "energy_above_hull_meV_per_atom": 20, "magnetic_order": "none"}, "run_times": {"this_property": ["The learned potential PET-OMat, first guess at the structure, which DFT may not use (13 atoms): 12 s on 4 vCPUs (Intel Xeon).", "The learned potential PET-OMat, screening and relaxations of candidate slabs, 3 runs (at most 112 atoms): from 96 s (1 face) to 2.8 min (15 faces) on 16 vCPUs, summing to 6.1 min.", "r²SCAN relaxation in a fixed cell (13 atoms, 121 k-points, cell with vacuum, 4 steps): 15 s on 4 vCPUs (Intel Xeon Platinum 8375C).", "r²SCAN relaxation in a fixed cell, 2 runs (52 atoms, 33 k-points, cell with vacuum): 80 s (7 steps) and 83 s (6 steps) on 16 vCPUs (AMD EPYC).", "r²SCAN single point, 2 runs (13 atoms): 31 s (289 k-points, cell with vacuum) and 75 s (1,156 k-points) on 4 vCPUs (Intel Xeon).", "r²SCAN single point, 4 runs: from 37 s (13 atoms, 1,564 k-points) to 1.7 min (52 atoms, 68 k-points, cell with vacuum) on 16 vCPUs (AMD EPYC), summing to 5.3 min.", "Together these used 3.9 vCPU-hours.", "These runs were for 3 cuts of its faces together."]}}